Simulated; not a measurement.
{"formula": "SrMgNiH4", "space_group": "P2_13", "property": "point defect", "of": {"defect": "H vacancy", "site": ["H", "4a", 0.9279, 0.9279, 0.9279]}, "method": {"name": "r²SCAN supercell at one k-point, searched from several starting structures in PBEsol, corrected for its size, and set against HSE06's band edges", "program": "VASP 6.6.1, with our DFT code for the band edges and the permittivity, and pydefect 0.10.1 for the correction"}, "notes": ["In such a compound of Ni, HSE06's gap may be too wide as well as too narrow, and the levels' depths err with it. The edges' error also passes into the formation energies of charged states, and of those with a shallow or localised carrier.", "The remaining notes are on the crystal's structure and ground state.", "The gap in r²SCAN is typically 20 to 30% too narrow, by our tests."], "caution": "Some of these results are doubtful; see the notes after them.", "structure": {"cell": {"a": 6.873}, "sites": [["Sr", "4a", 0.337, 0.337, 0.337], ["Mg", "4a", 0.652, 0.652, 0.652], ["Ni", "4a", 0.0612, 0.0612, 0.0612], ["H", "4a", 0.9279, 0.9279, 0.9279], ["H", "12b", 0.0398, 0.5816, 0.2337]], "relaxed_in": "r²SCAN", "starting_structure": "a measured one, of the deuterated compound, from the Crystallography Open Database"}, "values": {"host_band_gap_eV": 2.8, "stable_charges": [1, 0, -1], "further_charges_may_be_stable": true, "transition_levels": [{"charges": "+1/0", "above_valence_band_eV": 1.25, "below_conduction_band_eV": 1.55}, {"charges": "0/-1", "above_valence_band_eV": 2.06, "below_conduction_band_eV": 0.74}], "formation_energy_with_fermi_level_at_valence_band_top_eV": {"+1": -0.41, "0": 0.84, "-1": 2.9}, "formation_energy_with_fermi_level_in_mid_gap_eV": 0.84, "growth_for_these_energies": {"chemical_potentials_from_elements_at_0_K_eV": {"H": -0.6}, "in_equilibrium_with": ["solid SrH₂ from the Materials Project", "solid MgNi₂ from the Materials Project", "solid Mg₂Ni from the Materials Project"]}, "unpaired_electrons": {"+1": 0, "0": 1, "-1": 0}, "capture_of_a_carrier": {"charge_before": 1, "captures": "electron", "zero_phonon_line_eV": 1.55, "relaxation_energy_eV": 0.4, "mean_phonon_energy_meV": 41, "huang_rhys_factor": 9.8, "classical_barrier_to_nonradiative_capture_eV": 0.81, "emission_peak_if_radiative_eV": 1.14, "emission_width_at_300_K_eV": 0.37}}, "ground_state": {"method": "r²SCAN", "program": "our DFT code", "energy_above_hull_meV_per_atom": 0, "magnetic_order": "none"}, "notes_on_the_results": {"notes": ["Charges from +3 to −1 were calculated, in a supercell of 56 atoms whose images lie 9.7 Å apart. There, at one mean-value k-point, away from Γ, VASP relaxed nine defect structures with PBEsol, and then, with r²SCAN, the best at each charge that the defect held. A relaxation stops, often at its first step in the second functional, once it is predicted to gain under 4 meV more in the first or 8 meV in the second, and that gain is counted. One that runs out of steps may have up to 50 meV left. The size correction (after Kumagai and Oba) uses a static permittivity of 17.4. Of two sites it is on the one that is lowest at a charge of +1, by 0.26 eV in PBEsol. Its other charges were started only there, and on another site its levels may differ.", "Aligned by the mean electrostatic potential, HSE06's valence-band top lies 0.59 eV below r²SCAN's, and its conduction-band bottom 0.10 eV above r²SCAN's, whose gap is 2.11 eV with the supercell's settings. Unless it is said below, a deep level stays put while those edges move, so its depth changes by that edge's shift.", "At a charge of +1, its nearest Ni (at first 1.59 Å away) moves about 0.25 Å outwards. At a charge of 0, with one unpaired electron and 72% of the atoms' spin on four Sr and three Ni, its nearest Ni (at first 1.59 Å away) moves about 0.1 Å outwards. At a charge of −1, its nearest Ni (at first 1.59 Å away) moves by under 0.05 Å on average.", "By these energies the crystal can't form from H₂ at 1000 K and 1 bar (−0.71 eV for H), so the growth that needs the least of that gas is taken, whether or not it is the best.", "At a charge of +1 the defect can capture an electron from the conduction-band bottom, which frees 1.55 eV. The atoms then move, by 1.9 amu^½ Å in mass-weighted distance, and give 0.40 eV to phonons, so the emission peaks at 1.14 eV. Of that relaxation, 0.22 eV is the correction for the cell's size, mostly for the ions' polarisation beyond it. The motion and its forces are only those within the cell. By the forces that set off that motion, the phonons' mean energy is 41 meV, and so the Huang–Rhys factor is 9.8. That makes the band 0.30 eV wide at half its height in the cold, and 0.37 eV at 300 K. The two states' parabolas cross 0.81 eV up, which is the classical barrier to capture without light. Any error in HSE06's gap passes into these energies. Stiff modes rule the phonons' mean energy, so the Huang–Rhys factor is a lower bound. In our tests in GaN, this method's emission peaks were 0.15 to 0.9 eV too low.", "A separate search, for the crystal's doping limits, found this defect lower, with a formation energy at the valence-band top of 2.27 eV at a charge of −1, though perhaps on another site. So a stable charge or a level may be missing or wrong here.", "With the Fermi level less than 0.41 eV above the valence-band top its energy is below zero, so it would form until it had pushed the Fermi level back."], "on_the_method": {"known_error": "This sort of defect wasn't checked systematically, but donors' levels deeper than 0.1 eV were 0.4 eV from measured ones on average, and anion vacancies' 0.6 eV; formation energies were 0.5 eV off for Schottky and Frenkel pairs, nearly all in halides, and a like calculation of neutral oxygen vacancies was 0.8 eV off."}}, "run_times": {"this_property": ["Our DFT code, r²SCAN single point (28 atoms, 32 k-points): 11 s on 4 vCPUs (Intel Xeon).", "Our DFT code, HSE06 single point with band energies (28 atoms, 32 k-points, bands at 1 k-point): 54 s on 16 vCPUs (Intel Xeon).", "Our DFT code, r²SCAN single point with band energies (28 atoms, 54 k-points, bands at 4 k-points): 11 s on 4 vCPUs (Intel Xeon).", "Our DFT code, r²SCAN DFPT Γ-point phonons, permittivity and Born charges with their ground state (28 atoms, 54 k-points, further k-points of its own for the field's response): 38 s on 16 vCPUs (AMD EPYC).", "pydefect, finite-size charge corrections, 9 runs: 2 to 3 s each on 4 vCPUs (AMD EPYC), summing to 21 s.", "Its runs, timed or not, include those on the perfect crystal, and any on an element, but not those behind its hull of competing phases."]}}